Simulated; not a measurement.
{"formula": "SrMg3SiN4", "space_group": "I4_1/a", "property": "an insulator's band gap by Slater's half-occupation idea, a semilocal stand-in for GW", "method": {"name": "the DFT-1/2 method, starting from the crystal as relaxed in r²SCAN", "program": "VASP 6.6.1; Quantum ESPRESSO 7.5 for the free atoms' tabulated potentials", "run_in": "PBEsol-1/2", "in_general": "Ferreira, Marques and Teles's method (2008) adds to PBEsol the change in an atom's potential on losing half an electron, cut off to give the widest gap. It is self-consistent, without spin–orbit coupling. Against Tran and Blaha's measured gaps (2017), ours average 0.3 eV too wide for 32 semiconductors (at worst 1.0), and too narrow for five wide-gap oxides (0.5), seven wide-gap halides (1.0), and copper(I) oxide and halides (0.9). Quantum ESPRESSO's atomic code gives that change in the potential, and VASP the levels. Our own scripts trim the change, add it to the PAW data, choose the shells and radii, and find the band edges.", "caveats": ["Its base functional and its rule for d shells were kept here partly because the alternatives overshot measured gaps further, and this crystal may have been among those compared."]}, "structure": {"origin_choice": 2, "cell": {"a": 11.519, "c": 13.543}, "sites": [["Sr", "16f", 0.2393, 0.0113, 0.3248], ["Mg", "16f", 0.0032, 0.3898, 0.8204], ["Mg", "16f", 0.0213, 0.4104, 0.5604], ["Mg", "16f", 0.0264, 0.4044, 0.0621], ["Si", "16f", 0.0358, 0.427, 0.3064], ["N", "16f", 0.0436, 0.096, 0.4171], ["N", "16f", 0.0531, 0.0767, 0.2001], ["N", "16f", 0.0804, 0.0749, 0.6856], ["N", "16f", 0.0934, 0.086, 0.9485]], "relaxed_in": "r²SCAN", "starting_structure": "a measured one from the Crystallography Open Database"}, "values": {"band_gap_in_PBEsol-1/2_in_eV": 4.46, "excess_of_the_least_direct_gap_over_the_band_gap_in_PBEsol-1/2_in_eV": 0.25}, "notes_on_the_results": {"notes": ["Band gap in PBEsol-1/2, by VASP, on the structure that r²SCAN gave: 4.46 eV, indirect, from a point near k = (0.08, 0, 0.92) to Γ. The least direct gap is 4.71 eV, at Γ. Here k is in the reciprocal axes of the conventional cell.", "In plain PBEsol, the valence top's projection on the atoms' orbitals is 93% N p. Half an electron was taken from N 2p.", "The radius was scanned on a coarser k-mesh, where plain PBEsol gives a gap of 2.53 eV. With N 2p's potential cut off at 1.55, 1.82 and 2.13 Å, the gap is 4.36, 4.42 and 3.90 eV, so 1.71 Å was taken, at the peak of a curve through those.", "With the correction, the projection is 95% N p at the valence top, and 39% Sr s, 36% N s and 13% Mg s at the conduction bottom.", "Band gap in r²SCAN itself, by our DFT code in the ground state: 3.16 eV, indirect, from a point near k = (0, 0, 0.83) to Γ."]}, "run_times": {"this_calculation": ["VASP, PBEsol-1/2 ground state and band-edge search, with the coarser runs that choose the correction (72 atoms, 16 k-points): 2.9 h on 16 vCPUs (AMD EPYC)."]}}